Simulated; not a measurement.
{"formula": "C11H16Cl2N2OPd", "space_group": "C2", "property": "Bader charges", "method": {"name": "r²SCAN+rVV10, with Bader's analysis of the density", "program": "our DFT code", "known_error": "In our tests on over 100 crystals, our DFT code's and VASP's mean charges of an element differed by 0.01 e in the median, and by about 0.3 e at most, in perchlorates, where our DFT code's match a calculation with all the electrons."}, "notes": ["Sites are numbered by element in the order of the structure's list, and are given only where an element's atoms differ by 0.05 e or more.", "A Bader charge is not an oxidation state: in a salt it's usually smaller, and in an alloy it also counts how the atoms share the space.", "Our own script averages the atoms' charges, and gives any maximum of the density on a bond between two like atoms of a non-metal or metalloid to those atoms.", "The remaining notes are on the crystal's structure and ground state.", "In a crystal of molecules, the gap in r²SCAN+rVV10 was typically 35 to 45% narrower than by G₀W₀ in our tests."], "structure": {"cell": {"a": 7.956, "b": 18.548, "c": 8.896, "beta": 100.46}, "sites": [["N", "4c", 0.1775, 0, 0.3365], ["N", "4c", 0.2368, 0.1407, 0.3858], ["H", "4c", -0.0186, 0.0501, 0.1765], ["H", "4c", 0.0424, 0.3427, 0.3759], ["H", "4c", 0.022, 0.339, 0.8235], ["H", "4c", 0.0127, 0.8837, 0.1776], ["H", "4c", 0.0583, 0.5307, 0.8417], ["H", "4c", 0.063, 0.4657, 0.6164], ["H", "4c", 0.0761, 0.9672, 0.3455], ["H", "4c", 0.0942, 0.2723, 0.7085], ["H", "4c", 0.1073, 0.7976, 0.1698], ["H", "4c", 0.1221, 0.4478, 0.9363], ["H", "4c", 0.1389, 0.8112, 0.6507], ["H", "4c", 0.1616, 0.8698, 0.0573], ["H", "4c", 0.1739, 0.7182, 0.4546], ["H", "4c", 0.1797, 0.153, 0.0039], ["H", "4c", 0.2116, 0.7773, 0.9274], ["H", "4c", 0.2409, 0.8642, 0.4068], ["Pd", "4c", 0.2261, 0.0591, 0.5332], ["C", "4c", 0.0648, 0.3297, 0.7149], ["C", "4c", 0.1212, 0.0481, 0.2021], ["C", "4c", 0.1311, 0.8556, 0.1684], ["C", "4c", 0.1544, 0.4877, 0.8564], ["C", "4c", 0.1771, 0.4557, 0.7022], ["C", "4c", 0.1853, 0.7578, 0.6857], ["C", "4c", 0.1938, 0.1225, 0.2373], ["C", "4c", 0.2049, 0.7074, 0.576], ["C", "4c", 0.2108, 0.1705, 0.1219], ["C", "4c", 0.2214, 0.3752, 0.7039], ["C", "4c", 0.2272, 0.7391, 0.8391], ["O", "4c", 0.1798, 0.0157, 0.0798], ["Cl", "4c", 0.2171, 0.956, 0.6779], ["Cl", "4c", 0.212, 0.6303, 0.2513]], "relaxed_in": "r²SCAN+rVV10", "starting_structure": "a measured one from the Crystallography Open Database"}, "values": {"mean_charges_e": {"N": -1.13, "H": 0.08, "Pd": 0.71, "C": 0.23, "O": -1.09, "Cl": -0.58}, "charges_of_unlike_sites_e": {"N1": -1.0, "N2": -1.27, "H1": 0.14, "H2": 0.02, "H3": -0.01, "H4": 0.01, "H5": 0.07, "H6": 0.05, "H7": 0.45, "H8": 0.03, "H9": 0.02, "H10": 0.05, "H11": 0.09, "H12": 0.0, "H13": 0.13, "H14": 0.12, "H15": 0.08, "H16": 0.0, "C1": -0.02, "C2": 0.83, "C3": -0.03, "C4": 0.45, "C5": 0.28, "C6": 0.0, "C7": 0.5, "C8": 0.5, "C9": 0.0, "C10": 0.06, "C11": -0.01}, "mean_basin_volumes_Å3": {"N": 11.1, "H": 6.2, "Pd": 19.7, "C": 9.0, "O": 13.5, "Cl": 31.9}}, "ground_state": {"method": "r²SCAN+rVV10", "program": "our DFT code", "energy_above_hull_meV_per_atom": 193, "magnetic_order": "none"}, "notes_on_the_results": {"notes": ["The remaining notes are on the crystal's structure and ground state.", "Its volume ends 6% smaller than in the measured structure from which it began. The calculation leaves out thermal and zero-point expansion."]}, "run_times": {"this_property": ["Our DFT code, r²SCAN+rVV10 single point with Bader charges (66 atoms, 60 k-points): 87 s on 16 vCPUs (Intel Xeon)."]}}